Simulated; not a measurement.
{"formula": "RaFe2I8", "space_group": "P-1", "property": "Bader charges", "method": {"name": "r²SCAN+U+rVV10 (U = 2.5 eV on Fe), with Bader's analysis of the density", "program": "our DFT code", "known_error": "In our tests on over 100 crystals, our DFT code's and VASP's mean charges of an element differed by 0.01 e in the median, and by about 0.3 e at most, in perchlorates, where our DFT code's match a calculation with all the electrons."}, "notes": ["A Bader charge is not an oxidation state: in a salt it's usually smaller, and in an alloy it also counts how the atoms share the space.", "Our own script averages the atoms' charges, and gives any maximum of the density on a bond between two like atoms of a non-metal or metalloid to those atoms.", "The values leave out spin–orbit coupling.", "The remaining notes are on the crystal's structure and ground state.", "Nearly all the compounds of Ra from which the hull is built are copies of like elements' compounds, so a missing competing phase is likelier than usual.", "In our tests on five chlorides and bromides, the gap in r²SCAN with a U was up to 1.5 eV too narrow.", "With spin–orbit coupling a gap in r²SCAN+U+rVV10 is usually too narrow, so it needn't be nearer the real one than the gap without.", "r²SCAN+U+rVV10 can choose the wrong magnetic order, or give one to a crystal that really has none."], "caution": "The crystal's structure or ground state is in some doubt; see the notes after the results.", "values": {"mean_charges_e": {"Ra": 1.56, "Fe": 1.15, "I": -0.48}, "mean_basin_volumes_Å3": {"Ra": 33.8, "Fe": 14.0, "I": 51.1}}, "structure": {"cell": {"a": 7.795, "b": 8.05, "c": 8.479, "alpha": 73.34, "beta": 88.63, "gamma": 74.3}, "sites": [["Ra", "1a", 0, 0, 0], ["Fe", "2i", 0.3421, 0.3738, 0.8065], ["I", "2i", 0.184, 0.7121, 0.7377], ["I", "2i", 0.1922, 0.2343, 0.6313], ["I", "2i", 0.3335, 0.2041, 0.1099], ["I", "2i", 0.3356, 0.6486, 0.2768]], "relaxed_in": "r²SCAN+U+rVV10 (U = 2.5 eV on Fe)", "starting_structure": "a guess, made by putting other elements into another crystal's structure, with its cell estimated from like compounds, by learned potentials and a fit to DFT's volumes"}, "ground_state": {"method": "r²SCAN+U+rVV10", "program": "our DFT code", "energy_above_hull_meV_per_atom": 89, "magnetic_order": "antiferromagnetic"}, "notes_on_the_results": {"notes": ["The basins leave out 4% of the cell, where the density is under 0.001 electrons per bohr³.", "The remaining notes are on the crystal's structure and ground state.", "The crystal's relaxation began in space group C2/m with 11 atoms in the primitive cell, and didn't keep that symmetry.", "The pattern of the opposed spins is in doubt, since the order that was lowest in rougher runs seems to lack a change of structure by which the ground state gained.", "The ground state's band edges weren't searched for again with spin–orbit coupling, so its gap with that may be too wide."]}, "run_times": {"this_property": ["Our DFT code, r²SCAN+U+rVV10 single point with Bader charges (22 atoms, 60 k-points, spin-polarised): 5.7 min on 16 vCPUs (Intel Xeon)."]}}